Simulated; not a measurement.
{"formula": "Pb2V3O9", "space_group": "Cc", "property": "relaxed structure and formation energy", "method": {"name": "r²SCAN+U (U = 1 eV on V)", "program": "dft", "known_error": "On oxides and halides with a U in our tests, it missed measured formation enthalpies by 0.03 eV per atom and volumes by 1% on average. Its competing phases and elements may have used any of our builds. Put on one zero, their energies agreed within 0.13 meV per atom in nine of ten, but about one magnetic run in fifty ended in another state."}, "notes": ["DFT took every step of the relaxation. No distortion of lower symmetry was looked for, except any that an order of spins or orbitals brings, so the crystal may be unstable against one.", "The values with spin–orbit coupling rest on a further run, with no atom moved and the spins started along c. All the others leave it out. In our tests on four compounds of Pb, formation energies lay 0.12 eV per atom below measured enthalpies on average without the coupling, and 0.03 below with it.", "The hull is built from a list of measured and predicted phases of these elements, in the same method. Most of those were relaxed by a learned potential and then loosely by DFT, which in a few left the potential's cell as it was.", "The energies of the metals with a U, and of O₂, F₂ and Cl₂, each have a shift that is fitted to measured formation enthalpies.", "A label such as Pb1 counts that element's sites, in the structure's order.", "The formation energy is relative to fcc Pb, V's fitted energy and O₂'s fitted energy.", "Its gap is called direct or indirect in the zone of the magnetic cell, which is twice as large as the crystal's primitive cell and folds its bands.", "In our tests on six oxides and oxyhalides of Ti or V with one d electron, the gap in r²SCAN with a U was 0.1 to 0.7 eV too narrow in three, but about 0.8 too wide in the three whose measured gaps are only 0.1 to 0.2 eV.", "r²SCAN+U can choose the wrong magnetic order, or give one to a crystal that really has none.", "A U can give moments to a compound with one d electron that really has none, as it does the metal SrVO₃, and VO₂, whose ions really pair."], "caution": "Some of these results are doubtful; see the notes after them.", "structure": {"cell": {"a": 7.636, "b": 16.373, "c": 7.039, "beta": 119.46}, "sites": [["Pb", "4a", 0.0112, 0.0473, 0.0304], ["Pb", "4a", 0, 0.3795, 0.5], ["V", "4a", 0.0477, 0.4197, 0.0172], ["V", "4a", 0.3284, 0.2554, 0.2998], ["V", "4a", 0.537, 0.3388, 1.0073], ["O", "4a", 0.1499, 0.0974, 0.7269], ["O", "4a", 0.2064, 0.4789, 0.9799], ["O", "4a", 0.1873, 0.3613, 0.2534], ["O", "4a", 0.2067, 0.2203, 0.4773], ["O", "4a", 0.3786, 0.275, 0.0497], ["O", "4a", 0.3898, 0.0179, 0.5479], ["O", "4a", 0.4067, 0.1412, 0.2843], ["O", "4a", 0.4166, 0.4003, 0.7841], ["O", "4a", 0.5408, 0.2868, 0.5082]], "relaxed_in": "r²SCAN+U (U = 1 eV on V)", "before_relaxation": {"source": "a measured one from the Crystallography Open Database", "space_group": "Cc", "cell": {"a": 7.633, "b": 16.5, "c": 6.999, "beta": 119.5}, "sites": [["Pb", "4a", 0, 0.0467, 0], ["Pb", "4a", 0.0043, 0.3752, 0.5042], ["V", "4a", 0.002, 0.419, 0.005], ["V", "4a", 0.287, 0.2558, 0.2863], ["V", "4a", 0.4925, 0.3388, 0.997], ["O", "4a", 0.134, 0.102, 0.723], ["O", "4a", 0.152, 0.481, 0.968], ["O", "4a", 0.16, 0.3636, 0.237], ["O", "4a", 0.161, 0.226, 0.48], ["O", "4a", 0.33, 0.281, 0.036], ["O", "4a", 0.335, 0.025, 0.529], ["O", "4a", 0.383, 0.1458, 0.268], ["O", "4a", 0.4, 0.403, 0.777], ["O", "4a", 0.491, 0.2842, 0.504]]}}, "values": {"formation_energy_eV_per_atom": -2.175, "energy_above_hull_meV_per_atom": 5, "band_gap_eV": 1.52, "gap_is_direct": true, "least_direct_gap_eV": 1.52, "density_g_per_cm3": 6.17, "volume_Å3_per_atom": 13.68, "magnetic_order": "antiferromagnetic", "kind_of_order_is_decided_in_this_method": true, "net_moment_μB_per_formula_unit": 0.0, "formation_energy_with_spin_orbit_eV_per_atom": -2.124, "band_gap_with_spin_orbit_eV": 1.51, "dimensions_of_bonding": 3, "is_polar": true, "nearest_neighbours_Å": {"V–O": 1.65, "Pb–O": 2.39}, "neighbours": {"Pb1 and Pb2": "7 O at 2.39 to 2.93 Å [more O from 3.03 Å]", "V1 and V3": "4 O at 1.67 to 1.76 Å [VO₄ tetrahedron, angles 106 to 114°]", "V2": "6 O (1 at 1.65, 4 at 1.97 to 2.00 and 1 at 2.25 Å) [VO₆ octahedron, uneven bonds, angles 77 to 102°]", "O1": "1 V at 1.71 Å and 3 Pb (1 at 2.44, 1 at 2.68 and 1 at 2.93 Å)", "O2": "1 V at 1.67 Å and 2 Pb at 2.45 and 2.85 Å", "O3": "2 V at 1.75 and 1.98 Å (131° apart) and 2 Pb at 2.72 and 2.75 Å", "O4": "2 V at 1.71 and 1.97 Å (150° apart)", "O5": "2 V at 1.73 and 2.00 Å (134° apart) and 1 Pb at 2.77 Å", "O6": "1 V at 1.67 Å and 1 Pb at 2.50 Å (V–O–Pb 103°)", "O7": "2 V at 1.76 and 1.98 Å (123° apart) and 1 Pb at 2.46 Å", "O8": "1 V at 1.71 Å and 3 Pb (1 at 2.39, 1 at 2.82 and 1 at 2.84 Å)", "O9": "2 V at 1.65 and 2.25 Å (144° apart) and 1 Pb at 2.74 Å"}, "shortest_distances_of_other_pairs_Å": {"V–V": 3.29, "Pb–V": 3.3, "Pb–Pb": 3.84}, "lowest_mixture_of_other_formulas": [{"formula": "Pb2V2O7", "space_group": "P2_1/c", "share_of_atoms": 0.786, "formation_energy_eV_per_atom": -2.102, "structure_is_from": "the Materials Project"}, {"formula": "VO2", "space_group": "P2_1/c", "share_of_atoms": 0.214, "formation_energy_eV_per_atom": -2.465, "structure_is_from": "our own calculations"}], "energy_above_that_mixture_meV_per_atom": 5}, "measured": ["Measured at 823 K: a = 7.633 Å, b = 16.500 Å, c = 6.999 Å and β = 119.50° (Chemistry of Materials, 2008; COD 4001235). That crystal was hot, and may have another form when cold. The relaxed one has no thermal expansion. The relaxed volume is 0.1% smaller. In the measured cell, the relaxed fractional coordinates put every atom within 0.27 Å of its measured place.", "Measured on V3Pb2O9 (P1): volume 13.55 Å³/atom (293 K, diffraction)."], "notes_on_the_results": {"notes": ["Through its 7 O, Pb1 shares a face with 1 Pb, edges with 2 Pb and 2 V, and corners with 3 Pb and 5 V. Through its 7 O, Pb2 shares a face with 1 Pb, edges with 2 V, and corners with 3 Pb and 6 V. Through its 4 O, V1 shares an edge with 1 Pb, and corners with 4 Pb and 2 V (V–O–V 123 to 131°). Through its 6 O, V2 shares edges with 2 Pb, and corners with 2 Pb and 6 V (V–O–V 123 to 150°). Through its 4 O, V3 shares an edge with 1 Pb, and corners with 5 Pb and 2 V (V–O–V 134 to 150°).", "Another structure of this formula, a measured one (COD 4001236) in space group P1, lies 3 meV per atom below the crystal, which counts as a tie, and has nearly the same volume.", "Occupations of the d shells' natural orbitals, out of 1 for each spin, with U = 1 eV on V: V1, 0.37, 0.35, 0.34, 0.31, 0.27 in both spins; V2, majority 0.97, 0.36, 0.28, 0.26, 0.25 and minority 0.31, 0.25, 0.21, 0.20, 0.10; V3, 0.36, 0.35, 0.33, 0.30, 0.29 in both spins.", "The electrons with a U may settle in several states, and this is the lowest that a search found in this cell."]}, "run_times": {"relaxation_and_ground_state": ["The learned potential PET-OMat, first guess at the structure, which DFT may not use (28 atoms): 52 s on 4 vCPUs (AMD EPYC).", "r²SCAN+U single point, 7 runs (spin-polarised): from 32 s (28 atoms, 24 k-points) to 97 s (56 atoms, 8 k-points, light settings) on 4 vCPUs (Intel Xeon), summing to 5.7 min.", "r²SCAN+U single point, 4 runs (spin-polarised): from 21 s (56 atoms, 8 k-points, light settings) to 45 s (28 atoms, 108 k-points) on 16 vCPUs (AMD EPYC), summing to 2.5 min.", "r²SCAN+U single point, 3 runs (spin-polarised): from 5 s (28 atoms, 128 k-points) to 8 s (56 atoms, 64 k-points) on one H100 GPU, summing to 21 s.", "r²SCAN+U search for the lowest filling of the orbitals, 3 runs (spin-polarised, light settings): from 36 s to 54 s (both of those: 28 atoms, 6 k-points) on 4 vCPUs, summing to 2.3 min.", "r²SCAN+U search for the lowest filling of the orbitals (56 atoms, 4 k-points, spin-polarised, light settings): 14 s on 16 vCPUs (AMD EPYC).", "r²SCAN+U relaxation, 3 runs (28 atoms, spin-polarised): from 5 s (24 k-points, 4 steps) to 6 s (24 k-points, 8 steps) on one H100 GPU, summing to 17 s.", "r²SCAN+U single point, 2 runs (28 atoms, 24 k-points, light settings): 20 to 25 s each on 4 vCPUs (AMD EPYC).", "r²SCAN+U single point, 22 runs (spin-polarised, light settings): from 12 s (28 atoms, 24 k-points) to 41 s (56 atoms, 18 k-points) on 16 vCPUs (AMD EPYC), summing to 9.8 min.", "r²SCAN+U single point with band energies, 2 runs (56 atoms, 64 k-points, spin-polarised): 3.7 min (bands at 68 k-points) and 3.9 min (bands at 30 k-points) on 16 vCPUs (AMD EPYC).", "r²SCAN+U single point with band energies (56 atoms, 12 k-points, bands at 13 k-points, spin-polarised): 1.9 min on 4 vCPUs (Intel Xeon 6975P-C).", "r²SCAN+U+SOC single point with band energies (56 atoms, 12 k-points, bands at 13 k-points): 8.8 min on 32 vCPUs (AMD EPYC).", "Together these used 11 vCPU-hours and 38 s of an H100."]}}